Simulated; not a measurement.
{"formula": "Cs2LiY(BH4)6", "space_group": "Fm-3", "property": "relaxed structure and formation energy", "method": {"name": "r²SCAN", "program": "dft", "known_error": "On compounds other than oxides and halides in our tests, it missed measured formation enthalpies by 0.06 eV per atom and volumes by 1.6% on average. Its competing phases and elements may have used any of our builds. Put on one zero, their energies agreed within 0.13 meV per atom in nine of ten, but about one magnetic run in fifty ended in another state."}, "notes": ["A learned potential took the relaxation's first steps, and DFT finished it. No distortion of lower symmetry was looked for, except any that an order of spins or orbitals brings, so the crystal may be unstable against one.", "The hull is built from a list of measured and predicted phases of these elements, in the same method. Most of those were relaxed by a learned potential and then loosely by DFT, which in a few left the potential's cell as it was.", "In our tests the cohesive energies of 22 transition metals missed by 0.4 eV per atom on average, and a compound carries its elements' errors in proportion.", "The formation energy leaves out zero-point energy, which matters with so much hydrogen.", "A label such as H1 counts that element's sites, in the structure's order.", "Our list of phases has no other structure of this formula, so none was compared.", "The gap in r²SCAN is typically 20 to 30% too narrow, by our tests."], "values": {"formation_energy_eV_per_atom": -0.402, "energy_above_hull_meV_per_atom": 0, "cohesive_energy_eV_per_atom": 3.35, "band_gap_eV": 5.44, "gap_is_direct": true, "least_direct_gap_eV": 5.44, "density_g_per_cm3": 2.19, "volume_Å3_per_atom": 10.05, "magnetic_order": "none", "dimensions_of_bonding": 3, "is_polar": false, "nearest_neighbours_Å": {"B–H": 1.21, "Y–H": 2.29, "Li–H": 2.35, "Cs–H": 3.35}, "neighbours": {"Cs": "24 H (12 at 3.35 and 12 at 3.37 Å)", "Li": "12 H at 2.35 Å [distorted LiH₁₂ icosahedron]", "Y": "12 H at 2.29 Å [YH₁₂ icosahedron]", "B": "4 H (2 at 1.21 and 2 at 1.23 Å)", "H1": "1 B at 1.21 Å, 1 Li at 2.35 Å and 2 Cs at 3.35 Å", "H2": "1 B at 1.23 Å, 1 Y at 2.29 Å and 2 Cs at 3.37 Å"}, "lowest_mixture_of_other_formulas": [{"formula": "CsY(BH4)4", "space_group": "I4_1/a", "share_of_atoms": 0.647, "formation_energy_eV_per_atom": -0.372, "structure_is_from": "the Materials Project"}, {"formula": "CsBH4", "space_group": "F-43m", "share_of_atoms": 0.176, "formation_energy_eV_per_atom": -0.46, "structure_is_from": "the Materials Project"}, {"formula": "LiBH4", "space_group": "Pnma", "share_of_atoms": 0.176, "formation_energy_eV_per_atom": -0.373, "structure_is_from": "the Materials Project"}], "energy_above_that_mixture_meV_per_atom": -14}, "structure": {"cell": {"a": 11.099}, "sites": [["Cs", "8c", 0.25, 0.25, 0.25], ["Li", "4a", 0, 0, 0], ["Y", "4b", 0.5, 0.5, 0.5], ["B", "24e", 0.2507, 0, 0], ["H", "48h", 0, 0.0911, 0.1909], ["H", "48h", 0, 0.1851, 0.4092]], "relaxed_in": "r²SCAN", "before_relaxation": {"source": "a calculated one from the Materials Cloud three-dimensional crystals database, as copied in the data set Massive Atomic Diversity", "space_group": "Fm-3", "cell": {"a": 10.912}, "sites": [["Cs", "8c", 0.25, 0.25, 0.25], ["Li", "4a", 0, 0, 0], ["Y", "4b", 0.5, 0.5, 0.5], ["B", "24e", 0.2497, 0, 0], ["H", "48h", 0, 0.0936, 0.1881], ["H", "48h", 0, 0.185, 0.4064]]}}, "notes_on_the_results": {"notes": ["Through its 12 H, Li shares edges with 6 B. Through its 12 H, Y shares edges with 6 B. Through its 4 H, B shares edges with 1 Li and 1 Y. That count leaves out Cs.", "The formation energy is relative to bcc Cs, bcc Li, hcp Y (ferromagnetic in r²SCAN, unlike the real metal; the moments lower that metal by about 40 meV per Y atom), α-rhombohedral B and H₂ molecules.", "No moments survive from a start with parallel spins.", "The band gap is direct, at Γ."]}, "run_times": {"relaxation_and_ground_state": ["The learned potential PET-MAD, first guess at the structure, which DFT may not use (34 atoms): 14 s on 4 vCPUs (Intel Xeon).", "r²SCAN single point (34 atoms, 3×3×3 k-mesh, spin-polarised): 11 s on 4 vCPUs (AMD EPYC).", "r²SCAN relaxation, 2 runs (34 atoms): 7 s (5×5×5 k-mesh, 2 steps) and 8 s (3×3×3 k-mesh, 7 steps) on 16 vCPUs (AMD EPYC).", "r²SCAN single point with band energies (34 atoms, 3×3×3 k-mesh, bands at 18 k-points): 7 s on 16 vCPUs (AMD EPYC).", "r²SCAN single point with band energies (34 atoms, 3×3×3 k-mesh, bands at 2 k-points): 13 s on 4 vCPUs (Intel Xeon).", "Together these used 8.4 vCPU-minutes."]}}